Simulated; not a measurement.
{"formula": "PdPt2Bi2", "space_group": "R-3m", "property": "Bader charges", "method": {"name": "r²SCAN, with Bader's analysis of the density", "program": "our DFT code", "known_error": "In our tests on over 100 crystals, our DFT code's and VASP's mean charges of an element differed by 0.01 e in the median, and by about 0.3 e at most, in perchlorates, where our DFT code's match a calculation with all the electrons."}, "notes": ["A Bader charge is not an oxidation state: in a salt it's usually smaller, and in an alloy it also counts how the atoms share the space.", "Our own script averages the atoms' charges, and gives any maximum of the density on a bond between two like atoms of a non-metal or metalloid to those atoms.", "Electrons between the atoms, as in an electride, count as an atom's unless the density has a maximum there.", "The values leave out spin–orbit coupling."], "values": {"mean_charges_e": {"Pd": -0.3, "Pt": -0.54, "Bi": 0.69}, "mean_basin_volumes_Å3": {"Pd": 19.8, "Pt": 20.6, "Bi": 22.9}}, "structure": {"cell": {"a": 4.199, "c": 21}, "sites": [["Pd", "3a", 0, 0, 0], ["Pt", "6c", 0, 0, 0.1352], ["Bi", "6c", 0, 0, 0.4081]], "relaxed_in": "r²SCAN", "starting_structure": "a calculated one from the Alexandria database"}, "ground_state": {"method": "r²SCAN", "program": "our DFT code", "energy_above_hull_meV_per_atom": 14, "magnetic_order": "none"}, "run_times": {"this_property": ["Our DFT code, r²SCAN single point with Bader charges (5 atoms, 864 k-points): 14 s on 4 vCPUs (AMD EPYC)."]}}